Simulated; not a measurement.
{"formula": "FrY5S8", "space_group": "C2/m", "property": "relaxed structure and formation energy", "method": {"name": "r²SCAN+rVV10", "program": "dft", "known_error": "On compounds with a large volume per atom in our tests, it missed measured formation enthalpies by 0.06 eV per atom and volumes by 1.7% on average."}, "notes": ["A learned potential took the relaxation's first steps, and DFT finished it. No distortion of lower symmetry was looked for, except any that an order of spins or orbitals brings, so the crystal may be unstable against one.", "The values with spin–orbit coupling rest on a further run, with no atom moved. All the others leave it out.", "The hull is built from a list of measured and predicted phases of these elements, in the same method. Most of those were relaxed by a learned potential and then loosely by DFT, which in a few left the potential's cell as it was.", "A label such as Y1 counts that element's sites, in the structure's order.", "Our list of phases has no other structure of this formula, so none was compared.", "Nearly all the compounds of Fr from which the hull is built are copies of like elements' compounds, so a missing competing phase is likelier than usual.", "Francium has no stable isotope, so this crystal is radioactive.", "The gap in r²SCAN+rVV10 is typically 20 to 30% too narrow, by our tests."], "structure": {"cell": {"a": 20.298, "b": 3.988, "c": 9.646, "beta": 103.56}, "sites": [["Fr", "2a", 0, 0, 0], ["Y", "2d", 0, 0.5, 0.5], ["Y", "4i", 0.1568, 0, 0.4491], ["Y", "4i", 0.2015, 0, 0.8408], ["S", "4i", 0.078, 0, 0.6459], ["S", "4i", 0.2725, 0, 0.3546], ["S", "4i", 0.3293, 0, 0.0032], ["S", "4i", 0.4169, 0, 0.6866]], "relaxed_in": "r²SCAN+rVV10", "before_relaxation": {"source": "a guess, made by putting other elements into another crystal's structure, with its cell estimated from like compounds, by learned potentials and a fit to DFT's volumes", "space_group": "C2/m", "cell": {"a": 20.458, "b": 4.016, "c": 9.808, "beta": 104.53}, "sites": [["Fr", "2a", 0, 0, 0], ["Y", "2d", 0, 0.5, 0.5], ["Y", "4i", 0.1561, 0, 0.4487], ["Y", "4i", 0.2028, 0, 0.8393], ["S", "4i", 0.0792, 0, 0.6423], ["S", "4i", 0.2715, 0, 0.3554], ["S", "4i", 0.3295, 0, 0.0095], ["S", "4i", 0.4182, 0, 0.687]]}}, "values": {"formation_energy_eV_per_atom": -2.338, "energy_above_hull_meV_per_atom": 4, "band_gap_eV": 2.54, "gap_is_direct": false, "least_direct_gap_eV": 2.66, "density_g_per_cm3": 4.04, "volume_Å3_per_atom": 27.11, "magnetic_order": "none", "formation_energy_with_spin_orbit_eV_per_atom": -2.339, "band_gap_with_spin_orbit_eV": 2.51, "least_direct_gap_with_spin_orbit_eV": 2.65, "dimensions_of_bonding": 3, "is_polar": false, "nearest_neighbours_Å": {"Y–S": 2.65, "Fr–S": 3.68}, "neighbours": {"Fr": "10 S (4 at 3.68, 4 at 4.00 and 2 at 4.09 Å) and 2 Fr at 3.99 Å", "Y1": "6 S (4 at 2.72 and 2 at 2.74 Å) [YS₆ octahedron, angles 86 to 94°]", "Y2 and Y3": "6 S at 2.65 to 2.89 Å [YS₆ octahedron, angles 80 to 105°]", "S1": "4 Y (2 at 2.72, 1 at 2.75 and 1 at 2.76 Å) and 1 Fr at 4.09 Å", "S2": "5 Y (1 at 2.71, 2 at 2.88 and 2 at 2.89 Å)", "S3 and S4": "3 Y at 2.65 to 2.74 Å and 2 Fr at 3.68 to 4.00 Å"}, "shortest_distances_of_other_pairs_Å": {"Y–Y": 3.67}, "lowest_mixture_of_other_formulas": [{"formula": "Y2S3", "space_group": "Pnma", "share_of_atoms": 0.714, "formation_energy_eV_per_atom": -2.427, "structure_is_from": "the Materials Project"}, {"formula": "FrYS2", "space_group": "P6_3/mmc", "share_of_atoms": 0.286, "formation_energy_eV_per_atom": -2.13, "structure_is_by_analogy": true}], "energy_above_that_mixture_meV_per_atom": 4}, "notes_on_the_results": {"notes": ["Through its 6 S, Y1 shares edges with 6 Y, and corners with 4 Y (Y–S–Y 133°). Through its 6 S, Y2 shares a face with 1 Y, edges with 6 Y, and corners with 4 Y (Y–S–Y 122 to 140°). Through its 6 S, Y3 shares a face with 1 Y, edges with 4 Y, and corners with 6 Y (Y–S–Y 122 to 140°). That count leaves out Fr.", "The formation energy is relative to bcc Fr (a calculated form, as the solid has never been made), hcp Y (ferromagnetic in r²SCAN+rVV10, unlike the real metal; the moments lower that metal by about 40 meV per Y atom) and orthorhombic S₈.", "The Y₂S₃ in the mixture lies 10 meV per atom below a measured form, which is in space group P2_1/m (COD 4030479).", "The relaxed crystal is itself among the listed phases, one built by analogy with a form of CsY₅S₈.", "No moments survive from a start with parallel spins.", "The band gap is indirect, from Γ to the zone-boundary point k = (1, 0, 0). The least direct gap lies at a point near k = (0.73, 0, 0.1). Here k is in the reciprocal axes of the conventional cell."]}, "run_times": {"relaxation_and_ground_state": ["The learned potential PET-MAD, first guess at the structure, which DFT may not use (14 atoms): 14 s on 4 vCPUs (AMD EPYC).", "r²SCAN+rVV10 single point, 2 runs (14 atoms): 33 s (25 k-points) and 97 s (24 k-points, spin-polarised) on 4 vCPUs (Intel Xeon).", "r²SCAN+rVV10 single point (14 atoms, 120 k-points): 13 s on 16 vCPUs (AMD EPYC).", "r²SCAN+rVV10 relaxation (14 atoms, 24 k-points, 7 steps): 87 s on 16 vCPUs (Intel Xeon).", "r²SCAN+rVV10 single point with band energies, 3 runs (14 atoms, 24 k-points): from 8 s (bands at 20 k-points) to 18 s (bands at 76 k-points) on 16 vCPUs (AMD EPYC), summing to 37 s.", "r²SCAN+rVV10+SOC single point with band energies (14 atoms, 25 k-points, bands at 10 k-points): 31 s on 16 vCPUs (AMD EPYC).", "Together these used 54 vCPU-minutes."]}}